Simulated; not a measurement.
{"material": "amorphous Si₇₆B₂₄ oxide", "nominal_atomic_percent": {"B": 8.33, "O": 65.28, "Si": 26.39}, "how_its_cells_were_made": "The learned potential PET-MAD-S 1.6 cooled 6 melts of about 98 atoms (starting temperature 4500 K) at 120 K/ps, with its pressure corrected to DFT's, to 45% of their starting temperature, and then to 300 K in a few ps. VASP, in r²SCAN+rVV10 without spin, then relaxed each glass's atoms and volume at 0 K. Springs kept the hot anions from pairing. So fast a quench leaves more disorder than a real glass has, and the composition may really crystallise or unmix.", "cell": "Number 1 of 6. One cell's values scatter about the glass's.", "atoms_in_the_cell": {"B": 8, "O": 64, "Si": 26}, "structure": {"method": "A learned potential's quench, last relaxed in r²SCAN+rVV10 by our DFT code.", "cubic_cell_side_angstrom": 11.165, "positions_angstrom": {"B": [[11.07, 4.4, 1.85], [4.15, 10.86, 10.63], [9.25, 3.41, 2.98], [3.07, 11.14, 3.86], [5.07, 6.53, 9.41], [1.02, 10.14, 2.85], [7.12, 1.68, 6.1], [2.13, 9.91, 5.74]], "O": [[3.61, 2.16, 7.64], [6.05, 3.74, 0.78], [7.2, 5.38, 4.76], [9.26, 3.8, 4.27], [2.43, 6.52, 1.96], [10.74, 4.37, 9.57], [0.83, 2.09, 9.34], [10.03, 0.7, 10.35], [6.1, 7.58, 5.88], [3.07, 4.27, 3.06], [1.73, 4.02, 7.82], [10.56, 3.03, 7.28], [1.08, 9.16, 5.23], [8.04, 2.38, 10.86], [3.77, 8.75, 1.79], [3.29, 3.81, 5.64], [6.65, 9.6, 7.63], [1.15, 4.31, 1.31], [10.45, 3.28, 2.32], [8.16, 7.47, 7.49], [2.07, 8.27, 8.57], [5.57, 0.77, 8.43], [8.65, 0.54, 3.56], [10.94, 10.64, 3.08], [3.53, 0.67, 9.93], [10.0, 6.71, 10.72], [10.46, 1.24, 5.13], [3.62, 4.61, 0.46], [4.19, 9.5, 10.31], [3.95, 0.99, 3.72], [8.33, 4.95, 0.4], [5.27, 3.2, 3.93], [6.15, 1.16, 5.3], [9.71, 9.9, 5.26], [11.0, 9.11, 7.5], [3.84, 6.86, 9.9], [1.17, 8.86, 2.41], [7.71, 0.86, 7.03], [1.94, 8.24, 0.03], [10.17, 7.38, 5.74], [4.67, 5.74, 4.56], [6.31, 0.96, 2.7], [5.7, 7.27, 8.47], [8.16, 0.11, 0.96], [3.16, 10.32, 4.95], [7.5, 3.0, 6.03], [1.49, 1.94, 6.2], [8.99, 5.12, 6.54], [8.08, 3.17, 2.3], [2.08, 11.01, 2.94], [8.41, 7.36, 1.59], [10.76, 0.56, 7.67], [0.96, 10.53, 9.45], [6.32, 7.29, 3.23], [1.32, 6.16, 9.87], [7.72, 11.14, 9.54], [7.38, 9.6, 2.77], [2.15, 10.3, 7.04], [4.75, 2.97, 9.82], [5.62, 5.39, 9.95], [6.16, 8.46, 0.81], [4.82, 10.98, 0.69], [10.51, 6.51, 8.15], [10.38, 5.6, 1.9]], "Si": [[9.25, 6.18, 0.88], [9.97, 11.15, 4.26], [2.54, 3.01, 6.81], [8.21, 4.3, 5.4], [8.46, 0.81, 10.71], [5.43, 1.59, 3.9], [10.91, 5.98, 9.6], [9.43, 6.61, 6.98], [2.31, 8.07, 1.58], [6.92, 11.12, 8.13], [6.08, 6.52, 4.63], [0.03, 0.68, 9.25], [2.34, 7.4, 9.88], [4.09, 4.25, 4.3], [7.1, 8.15, 2.12], [1.23, 9.57, 8.18], [7.64, 3.53, 0.77], [0.38, 3.44, 8.54], [10.77, 8.87, 5.92], [4.8, 9.32, 0.69], [11.08, 1.68, 6.53], [4.36, 1.67, 8.96], [2.59, 4.93, 1.67], [7.59, 0.02, 2.46], [6.64, 7.99, 7.37], [4.96, 4.19, 10.84]]}}, "density": {"method": "The volume that VASP's r²SCAN+rVV10 gave after the learned potential's quench.", "known_error": "It was 4% from the measured density (root mean square) in 45 oxide glasses and dense films.", "g_per_cm3": 2.2}, "thermal_conductivity": {"method": "Calculated by the harmonic theory of Allen and Feldman, in r²SCAN+rVV10 without spin, by our plane-wave PAW DFT code. That relaxed the cell's atoms again at its volume, to 0.003 eV/Å, and found its force constants by perturbation theory, at 500 eV and Γ. They were interpolated to 4×4×4 wavevectors, with the long-ranged forces of the Born charges. A mode's diffusivity sums its couplings to the others by the heat flux, and we gave that sum's delta function a Gaussian's standard deviation of 1.6 meV, which is four spacings of the lower half of the modes. The modes have Bose–Einstein statistics, and the structure is frozen at every temperature. Anharmonicity, the long free paths of sound waves, any electrons' heat and a film's interfaces are left out.", "known_error": "It usually reads low, and it failed its check on films. For about 55 bulk oxide glasses at room temperature, it gave a median 0.8 of the measured value, and 0.65 to 1.1 for eight in ten. About a quarter of those were measured as diffusivities, which we multiplied by our own heat capacities. For 19 oxide and nitride films the median was 0.8 too, but that range was 0.5 to 1.6, and it predicted the changes between one laboratory's films no better than assuming none. In–Zn and In–Ga–Zn oxides read 0.45 to 0.75, and no oxide of Hf or Zr could be checked. Other temperatures are nearly unchecked, and the cold values can be much lower still, as Si₃N₄'s was at 100 K.", "at_300_k_w_per_m_k": 0.97, "along_x_y_and_z_at_300_k_w_per_m_k": [0.948, 1.07, 0.891], "by_temperature_w_per_m_k": {"100 K": 0.507, "150 K": 0.688, "200 K": 0.813, "250 K": 0.903, "300 K": 0.97, "400 K": 1.06, "500 K": 1.12, "600 K": 1.16}}, "dielectric_response": {"method": "Perturbation theory in r²SCAN+rVV10 by our DFT code, on a shifted 2×2×2 mesh, with the ions' part from the harmonic modes at Γ. One soft mode can dominate that part in a cell.", "known_error": "These weren't themselves checked against measurements. In 356 oxide cells both constants were a median 2% above those of a method in VASP, whose static constant erred by about 25% against measured oxides. That one was 1.6 to 1.8 times too high for five of nine films with much La or Zr, and only 0.4 to 0.6 of the four highest measured constants, those of Nb₂O₅, SrTa₂O₆, LaLuO₃ and a bismuth borate.", "electronic_dielectric_constant": 2.17, "static_dielectric_constant": 3.78, "mean_born_charges_e": {"B": 2.19, "O": -1.6, "Si": 3.26}}, "run_times": ["r²SCAN+rVV10 relaxation, perturbation theory with a field and Allen–Feldman sums in our DFT code (98 atoms): 369 s on 16 vCPUs (AMD EPYC)."]}